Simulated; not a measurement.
{"material": "amorphous SiO₂/largely crystalline HfO₂ with an oxide layer of 75% Ba and 25% W", "family": "dipole layers between amorphous silica and largely crystalline hafnia", "design": {"dopant": "W", "codopant": "Ba", "share": 75}, "added_cations_1e14_per_cm2": {"Ba": 5.44, "W": 1.81}, "method": "Learned potentials made this structure. NEP89 quenched the two films, and PET-MAD relaxed them, and then, with every mass set to 25 u, melted the middle of the stack at 5000 K, held it at 3200 K for 4.5 ps, cooled it to 1400 K in 9 ps and then to 100 K, and relaxed it. r²SCAN at 500 eV (PAW, Γ point, dipole correction) then relaxed it for up to 12 steps, towards 0.12 eV/Å. Atoms tagged 0 stayed where the potentials put them, and those tagged 2 moved as one body. The undoped stacks' and crystalline oxides' values were calculated beforehand in the DFT code, with the same PAW files. A threshold shift is the vacuum step of a blank, which is the same stack with a layer of HfO₂, less this stack's.", "check_against_measurements": "This method missed its check: for six elements, differences between mean shifts were 0.32 V off, where 0.25 was allowed and predicting no change gives 0.44. That supports a large change's direction, and not its size. The other quantities are unchecked. No measured shift was compared for Ba. No measured shift was compared for W.", "limits": "There is no silicon channel, gate metal or fixed charge, and the layer was put at the interface by hand. The potentials have no explicit long-range electrostatics. PET-MAD's energies favour large dipoles more than r²SCAN's do, so it probably exaggerates differences between layers. The slab's free faces can set its gap. The melt's height is fixed by an assumed volume for each oxide, which the added thickness mostly repeats.", "note": "This is one small glass. Its step scatters from glass to glass by 0.6 to 1.2 V, depending on the layer, so only the mean of many is a prediction. A state's shares are as the DFT code divides it among the atoms, and another division would give other shares.", "zero_of_the_shifts": "The blank only adds HfO₂ to HfO₂, which should shift nothing, yet its vacuum step lies 0.26 ± 0.05 V from that of the stack with no layer, for an unknown cause. So the zero of these shifts is unsure by about that much, and those from the blank were mostly more negative than the measured ones.", "threshold_shift_of_all_cells_V": {"mean": -1.109, "standard_error": 0.077, "cells": 126, "mean_from_the_stack_with_no_layer": -0.844}, "r2SCAN": {"vacuum_step_hafnia_less_silica_eV": -1.121, "slab_gap_eV": 3.074, "highest_filled_state_shares": {"O": 0.95, "Si": 0.04, "Hf": 0.0, "Ba": 0.01, "W": 0.0}, "lowest_empty_state_shares": {"O": 0.41, "Si": 0.02, "Hf": 0.0, "Ba": 0.02, "W": 0.56}, "threshold_shift_V": -0.399, "largest_force_left_eV_per_angstrom": 0.114, "dopants": {"Ba": {"effective_coordination_number": 6.43, "oxygen_bond_angstrom": 2.734, "share_of_its_oxygens_on_Si": 0.65, "share_of_its_oxygens_on_Hf": 0.27}, "W": {"effective_coordination_number": 4.33, "oxygen_bond_angstrom": 1.826, "share_of_its_oxygens_on_Si": 0.3, "share_of_its_oxygens_on_Hf": 0.2}}, "Si_O_Si_bridges": 44, "oxygens_on_one_Si": 10, "O_O_bonds": 0}, "structure_from_the_learned_potentials": {"cell_angstrom": [10.5, 10.5, 30.0], "elements": "O Si O Si O O O Si O O Si Si O O Si Si O Si O Si O O O O O O Si O O Si Si O Si O O O O O O O O O Si O Si Si Si Si O O O O O O O O Si Si O O O O Si Si O O Si O O O O Si O O Hf O Hf O O O O O O O Hf Hf O Hf O O O O O O O O O O O Hf O Hf O O O Hf Hf O Hf O Hf O O O O Hf O O O O O Hf Hf Hf O Hf O Hf O O O O O Hf Hf O Hf Hf Hf O Hf O Hf O O O O O O O Ba W O Ba Ba O O Ba Ba O W O Ba O", "tags": "10011010111001110001011000111001110010000001100101111000100010110011111012112111111111122212211122222221211122212221212122211111222121122221112211111111111111111111", "positions_angstrom": [[5.73, 1.98, 12.349], [8.084, 5.656, 6.615], [2.458, 1.23, 7.811], [2.243, 2.93, 11.409], [4.287, 6.477, 9.991], [4.621, 7.228, 5.52], [3.944, 2.399, 14.391], [8.967, 0.831, 7.2], [10.314, 8.385, 12.753], [8.232, 6.195, 10.793], [4.374, 1.565, 13.098], [7.81, 8.662, 6.817], [7.625, 8.585, 8.45], [6.264, 8.262, 10.556], [7.312, 5.301, 11.868], [7.08, 9.492, 9.768], [8.011, 5.58, 8.244], [2.859, 3.557, 5.782], [8.404, 7.239, 6.288], [10.309, 3.519, 16.468], [5.014, 1.647, 7.258], [2.618, 4.228, 12.196], [0.656, 2.575, 11.361], [6.356, 9.006, 6.185], [0.539, 3.223, 7.98], [4.599, 8.04, 7.984], [6.833, 1.961, 11.104], [9.6, 4.227, 10.074], [0.164, 1.969, 16.028], [5.016, 5.669, 5.934], [3.93, 6.607, 8.41], [6.814, 0.214, 10.909], [1.202, 7.378, 9.29], [5.948, 6.211, 12.091], [9.648, 1.973, 6.251], [4.716, 5.544, 7.512], [0.698, 0.067, 10.897], [10.43, 6.488, 8.968], [6.643, 5.344, 5.85], [5.637, 10.237, 8.773], [2.336, 6.854, 8.168], [2.965, 3.714, 7.394], [6.07, 1.26, 8.405], [8.556, 1.897, 11.07], [9.605, 4.883, 13.623], [10.417, 3.417, 6.461], [4.815, 8.59, 6.454], [5.14, 7.258, 11.127], [9.85, 0.458, 8.494], [8.824, 9.397, 10.338], [2.202, 7.387, 13.415], [2.625, 2.886, 9.823], [1.484, 7.194, 10.903], [3.967, 4.629, 5.187], [7.546, 1.38, 7.758], [0.984, 8.976, 9.059], [0.862, 7.254, 12.446], [3.644, 0.997, 6.669], [3.87, 9.921, 6.239], [9.304, 4.615, 6.23], [4.135, 8.207, 15.191], [1.226, 3.705, 5.479], [9.079, 5.659, 9.483], [9.625, 3.1, 11.232], [8.76, 9.914, 6.412], [3.258, 1.998, 5.423], [10.248, 9.995, 9.764], [8.139, 5.578, 13.318], [6.044, 2.268, 9.669], [0.275, 5.792, 12.951], [3.082, 1.622, 12.006], [2.073, 2.758, 8.346], [4.757, 5.213, 20.481], [3.248, 9.058, 22.991], [10.073, 0.407, 17.307], [10.199, 4.682, 19.347], [1.496, 7.944, 23.276], [3.091, 10.397, 18.875], [1.584, 10.382, 20.877], [10.238, 7.569, 19.137], [8.546, 7.653, 21.18], [10.417, 2.047, 18.939], [5.091, 10.496, 20.53], [1.466, 2.423, 21.034], [3.298, 0.981, 20.557], [5.157, 3.542, 19.505], [8.33, 10.335, 20.753], [10.247, 0.031, 24.379], [8.495, 4.128, 24.805], [4.994, 4.128, 24.813], [3.361, 2.706, 18.983], [8.498, 1.322, 24.754], [1.498, 9.382, 24.803], [9.271, 10.225, 15.626], [5.004, 2.486, 21.168], [8.121, 10.039, 17.785], [10.246, 9.058, 22.99], [8.495, 9.38, 24.805], [4.996, 6.571, 24.756], [3.248, 5.278, 24.381], [10.243, 1.281, 22.795], [3.248, 0.027, 24.382], [1.493, 6.572, 24.748], [10.224, 10.079, 19.262], [1.492, 1.324, 24.752], [10.278, 1.016, 20.711], [1.379, 3.591, 19.26], [8.933, 3.567, 17.309], [6.746, 0.029, 24.381], [3.249, 3.808, 22.99], [8.495, 2.692, 23.279], [6.995, 7.608, 19.095], [6.742, 3.809, 22.992], [3.248, 1.281, 22.799], [4.997, 9.379, 24.809], [1.554, 9.052, 19.227], [6.741, 6.532, 22.799], [2.102, 9.921, 14.316], [6.744, 9.06, 22.989], [1.822, 5.178, 20.429], [10.246, 6.53, 22.795], [8.495, 7.944, 23.279], [6.745, 5.277, 24.383], [10.264, 6.248, 20.658], [5.022, 7.623, 21.166], [6.684, 6.338, 20.6], [8.391, 5.197, 20.828], [3.246, 6.626, 20.694], [1.499, 4.13, 24.805], [3.248, 6.531, 22.798], [5.0, 1.322, 24.758], [8.6, 2.427, 21.049], [8.498, 6.569, 24.749], [6.739, 1.014, 20.761], [8.412, 3.708, 19.311], [10.247, 3.806, 22.99], [4.996, 7.941, 23.28], [1.498, 2.692, 23.278], [10.247, 5.278, 24.378], [7.0, 8.367, 15.605], [8.603, 8.766, 19.442], [6.709, 4.806, 19.015], [4.995, 2.691, 23.282], [6.745, 1.283, 22.798], [10.128, 4.513, 15.116], [4.178, 8.199, 12.04], [4.44, 10.413, 13.363], [2.937, 7.573, 18.961], [1.457, 7.69, 21.149], [7.313, 0.168, 14.152], [3.219, 10.185, 10.126], [7.322, 10.07, 15.828], [1.166, 9.792, 17.265], [5.027, 8.708, 18.032], [7.796, 8.471, 12.821], [5.781, 0.249, 16.521], [6.73, 2.256, 19.166], [2.789, 4.837, 14.445], [3.079, 1.04, 16.466], [7.077, 3.815, 11.423], [3.404, 8.866, 13.768], [9.47, 3.496, 12.824], [10.332, 0.537, 13.31], [1.231, 3.962, 17.195]]}, "structure_after_r2SCAN": {"cell_angstrom": [10.5, 10.5, 30.0], "elements": "O Si O Si O O O Si O O Si Si O O Si Si O Si O Si O O O O O O Si O O Si Si O Si O O O O O O O O O Si O Si Si Si Si O O O O O O O O Si Si O O O O Si Si O O Si O O O O Si O O Hf O Hf O O O O O O O Hf Hf O Hf O O O O O O O O O O O Hf O Hf O O O Hf Hf O Hf O Hf O O O O Hf O O O O O Hf Hf Hf O Hf O Hf O O O O O Hf Hf O Hf Hf Hf O Hf O Hf O O O O O O O Ba W O Ba Ba O O Ba Ba O W O Ba O", "tags": "10011010111001110001011000111001110010000001100101111000100010110011111012112111111111122212211122222221211122212221212122211111222121122221112211111111111111111111", "positions_angstrom": [[5.81, 1.992, 12.316], [8.084, 5.656, 6.615], [2.458, 1.23, 7.811], [2.294, 2.977, 11.386], [4.314, 6.502, 9.991], [4.621, 7.228, 5.52], [4.044, 2.521, 14.302], [8.967, 0.831, 7.2], [10.42, 8.475, 12.693], [8.266, 6.222, 10.789], [4.437, 1.623, 13.042], [7.81, 8.662, 6.817], [7.625, 8.585, 8.45], [6.306, 8.276, 10.554], [7.352, 5.325, 11.862], [7.096, 9.504, 9.752], [8.011, 5.58, 8.244], [2.859, 3.557, 5.782], [8.404, 7.239, 6.288], [10.59, 3.588, 16.308], [5.014, 1.647, 7.258], [2.659, 4.266, 12.183], [0.706, 2.621, 11.312], [6.356, 9.006, 6.185], [0.539, 3.223, 7.98], [4.599, 8.04, 7.984], [6.888, 1.989, 11.064], [9.617, 4.242, 10.028], [0.413, 2.046, 15.842], [5.016, 5.669, 5.934], [3.93, 6.607, 8.41], [6.876, 0.244, 10.862], [1.207, 7.382, 9.275], [5.987, 6.233, 12.084], [9.648, 1.973, 6.251], [4.716, 5.544, 7.512], [0.731, 0.127, 10.838], [10.43, 6.488, 8.968], [6.643, 5.344, 5.85], [5.637, 10.237, 8.773], [2.336, 6.854, 8.168], [2.965, 3.714, 7.394], [6.07, 1.26, 8.405], [8.6, 1.932, 11.035], [9.694, 4.944, 13.543], [10.417, 3.417, 6.461], [4.815, 8.59, 6.454], [5.176, 7.283, 11.121], [9.85, 0.458, 8.494], [8.855, 9.381, 10.319], [2.27, 7.43, 13.394], [2.668, 2.911, 9.8], [1.562, 7.226, 10.868], [3.967, 4.629, 5.187], [7.546, 1.38, 7.758], [0.984, 8.976, 9.059], [0.942, 7.316, 12.403], [3.644, 0.997, 6.669], [3.87, 9.921, 6.239], [9.304, 4.615, 6.23], [4.173, 8.352, 15.226], [1.226, 3.705, 5.479], [9.082, 5.674, 9.473], [9.67, 3.132, 11.189], [8.76, 9.914, 6.412], [3.258, 1.998, 5.423], [10.264, 9.999, 9.751], [8.193, 5.603, 13.308], [6.065, 2.294, 9.649], [0.304, 5.864, 12.817], [3.134, 1.662, 11.975], [2.073, 2.758, 8.346], [5.098, 5.327, 20.251], [3.626, 9.174, 22.784], [10.385, 0.494, 17.155], [10.558, 4.772, 19.169], [1.874, 8.06, 23.07], [3.434, 10.504, 18.703], [1.945, 10.497, 20.701], [10.588, 7.661, 18.926], [8.929, 7.772, 20.984], [10.812, 2.124, 18.74], [5.453, 10.628, 20.325], [1.838, 2.543, 20.83], [3.647, 1.101, 20.363], [5.502, 3.65, 19.284], [8.679, 10.447, 20.577], [10.625, 0.147, 24.173], [8.873, 4.245, 24.599], [5.372, 4.244, 24.606], [3.709, 2.823, 18.757], [8.876, 1.439, 24.548], [1.876, 9.499, 24.596], [9.548, 10.24, 15.523], [5.366, 2.618, 20.956], [8.409, 10.181, 17.671], [10.624, 9.175, 22.783], [8.873, 9.497, 24.599], [5.374, 6.687, 24.549], [3.626, 5.394, 24.175], [10.621, 1.397, 22.588], [3.626, 0.144, 24.175], [1.871, 6.689, 24.542], [10.57, 10.164, 19.103], [1.87, 1.44, 24.545], [10.64, 1.115, 20.522], [1.732, 3.696, 19.065], [9.236, 3.638, 17.168], [7.124, 0.145, 24.175], [3.627, 3.925, 22.784], [8.872, 2.809, 23.073], [7.369, 7.69, 18.895], [7.12, 3.926, 22.785], [3.626, 1.398, 22.593], [5.375, 9.496, 24.602], [1.906, 9.152, 19.043], [7.119, 6.648, 22.593], [2.136, 9.983, 14.202], [7.122, 9.176, 22.783], [2.188, 5.299, 20.206], [10.624, 6.647, 22.588], [8.873, 8.06, 23.072], [7.123, 5.394, 24.177], [10.638, 6.36, 20.45], [5.389, 7.742, 20.943], [7.03, 6.439, 20.395], [8.754, 5.322, 20.639], [3.609, 6.739, 20.49], [1.877, 4.247, 24.598], [3.625, 6.648, 22.591], [5.378, 1.438, 24.551], [8.974, 2.539, 20.854], [8.876, 6.686, 24.543], [7.104, 1.134, 20.559], [8.746, 3.83, 19.15], [10.625, 3.923, 22.784], [5.374, 8.058, 23.074], [1.876, 2.809, 23.071], [10.625, 5.395, 24.172], [7.179, 8.516, 15.511], [8.954, 8.861, 19.268], [7.057, 4.925, 18.83], [5.373, 2.808, 23.075], [7.123, 1.4, 22.591], [10.348, 4.598, 14.99], [4.238, 8.249, 12.036], [4.51, 10.485, 13.38], [3.297, 7.68, 18.752], [1.823, 7.812, 20.938], [7.61, 0.29, 14.029], [3.212, 10.205, 10.119], [7.604, 10.202, 15.712], [1.478, 9.898, 17.1], [5.391, 8.871, 17.937], [7.905, 8.494, 12.766], [6.114, 0.46, 16.416], [7.091, 2.385, 18.976], [2.86, 4.929, 14.452], [3.388, 1.121, 16.33], [7.123, 3.848, 11.4], [3.458, 8.927, 13.754], [9.528, 3.548, 12.772], [10.414, 0.649, 13.239], [1.536, 4.042, 16.979]]}, "run_times": ["melt and quench of 2 cells with the learned potential PET-MAD, 64 runs (164 atoms): 1,806 to 5,911 s each on 4 vCPUs (AMD EPYC, Intel Xeon).", "r²SCAN relaxation, 127 runs (164 atoms): 127 to 850 s each on 16 vCPUs (AMD EPYC, Intel Xeon).", "HSE06 single point, 4 runs (164 atoms): 457 to 719 s each on 16 vCPUs (AMD EPYC)."]}